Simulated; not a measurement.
{"subject": "A step of wet etching: the Si–O bond of Si(C(CH₃)₃)(OH)₂–OSiH₃, attacked in water by water, helped by H₃PO₄, with 3 further water molecules", "context": "The cluster is a free molecule that stands for one site of a low-k film or a silane's monolayer, with no lattice to hold it. The etchant is met in hot phosphoric acid. Clusters and etchants are crossed systematically, so this needn't be a workable etch, and one step's rate isn't a film's etch rate.", "cluster_smiles": "CC(C)(C)[Si:1](O)(O)[O:2][SiH3]", "etchant_smiles": "[OH2:3].OP(O)(O)=O", "numbered_atoms": "1 is the centre, 2 leaves it, and 3 or an atom like it attacks. Protons on N, O, S and halogens are free to move, so the names are of the starting forms.", "total_charge": 0, "method": {"search": "A learned potential (OrbMol-v2), with a correction for the solvent that we fitted to DFT, searched at random for the complexes, intermediates and saddles, with protons passing directly or by way of the other molecules. It kept only paths on which the named etchant breaks the named bond, though a water may bind the centre too, and which leave the cluster's other bonds whole. So an attack by another of the molecules, on another bond or on a capping group may be faster. Most of that search ran on a quicker network that we taught to copy the potential, which then refined the lowest. All structures are closed shells, so no path by way of radicals, or of the solid's own electrons and holes, was searched.", "structures_and_vibrations": "B3LYP-D4 in PySCF, in a C-PCM continuum of water with SMD's radii (but at least 2 Å for metals), then converged the lowest candidates, followed each saddle downhill to both its ends by relaxations in short steps, and gave the vibrations, by differences of its forces. Its basis is def2-SVP on H to F, and def2-TZVP on heavier atoms without the main groups' f functions, with diffuse functions on N, chalcogens and halogens. Every structure, vibration and energy here is from DFT or beyond. ", "energies": "Final energies are single points by PySCF, in the def2-TZVPD basis with density fitting, in SMD's continuum of water at 25 °C, with SMD18's radii for Br and I and at least 2 Å for each metal. Elements past Kr have def2's scalar-relativistic core potentials, and there is no other relativity, no spin–orbit coupling and no counterpoise correction. The second continuum is C-PCM, with 1.2 times the van der Waals radii (1.32 Å for H, and at least 2.4 Å for metals) and no surface tensions. The values in a vacuum are on the same structures. There most ions with two or more negative charges don't bind their last electrons, which only the basis holds in. CCSD(T) is a composite estimate of its basis limit in a vacuum, with ωB97M-V's solvation energy added: Hartree–Fock in quadruple zeta, MP2's correlation extrapolated from triple and quadruple zeta (both by PySCF), and Psi4's DLPNO-CCSD(T) less its local MP2 in triple zeta, with its normal cut-offs, but for a tight one on pairs and looser ones on triples. The bases are jun-cc-pV(n+d)Z for H, B to F and Al to Cl, cc-pwCVnZ for the d block, and aug-cc-pwCVnZ less its highest diffuse shell for the heavier p block, with core potentials from Cu on. The d block's outer cores and the heavier p block's d shells are correlated, and other cores are frozen. On 14 small reactions of ours, the local approximation was 0.014 eV (0.6% of their mean size) from canonical CCSD(T) on average, and at most 0.04 eV (3%), and bound every complex a little too weakly.", "charges_and_bond_orders": "Charges, Wiberg's bond orders (both in intrinsic atomic orbitals) and frontier levels are ωB97M-V's in SMD. Atoms are numbered by their lines in that point's own structure, and angles are in degrees.", "free_energies": "A free energy adds to each method's energy the zero-point and thermal terms of a rigid rotor and harmonic oscillator, with Grimme's free-rotor entropy for soft modes, at 1 mol/L. Each state is the lowest arrangement that was found for it, with no symmetry number or entropy of conformers, so values are for one bond. Changes of conformer and of hydrogen bonds, the moves of protons away from an intermediate's centre or within the reactants' and products' complexes, and a metal's uptake of water are all taken to be fast.", "barriers_and_rates": "The barrier is the largest rise in free energy along the path, from the separate reactants, their complex, or any intermediate that is reached before that rise's top. B3LYP-D4, with estimated thermal terms, judges which minima off the path are so reached. But where such a minimum seemed deep enough to raise the barrier, and its way in lay within about 30 kJ/mol of that top, ωB97M-V at 25 °C settles it for all methods. Every method's barrier is along the path that is lowest by ωB97M-V, which needn't be its own lowest. Rates are Eyring's, with no tunnelling or recrossing. The continuum is that of pure water at 25 °C at every temperature, which is a rough stand-in for a hot or concentrated bath, and its own entropy is counted in the energy. Bringing molecules together costs a gas's entropy here, so a barrier from the separate reactants probably grows too fast with temperature, by roughly 15 kJ/mol in 100 K, and these rates give no reliable activation energy."}, "known_errors": "These calculations missed their check against measurements, in every method. On 31 measured rates of molecules in water, ωB97M-V's barriers are 13 kJ/mol (17%) off on average, which is over a hundredfold in rate. It orders 49 of 53 clearly different pairs of molecules' rates rightly, but its differences are about as far off as the measured ones are large. Against 19 etch rates of Si, Ge and their compounds, each taken as one site's barrier, it's 27 kJ/mol (30%) off, and orders only 16 of 21 clear pairs rightly, so it doesn't predict selectivities. Its 22 activation energies are 30 kJ/mol (51%) too low on average. No molecule tested an oxidation, fluoride's attack on Si, or any bond of Si or Ge but Si–O, and nothing tested HfO₂, ZrO₂, a low-k film or any III–V compound but AlN. For Si–O bonds, ωB97M-V's barriers are 13 kJ/mol (19%) too high on average for four methylsiloxanes with H₃O⁺ and OH⁻, but 30 (30%) too low against six etch rates of silica. Water's own path also runs in such a bath, so a barrier above water's doesn't mean that this etchant slows the step. In our own tests, three new searches in place of the one, with an earlier and less thorough way of following them up, moved 102 barriers by 4 kJ/mol (6%) on average, 13 of them by over 10, and by at most 26. Converging and vibrating the structures again in a triple-zeta basis on every atom moved 21 smaller cases' barriers by 1.2 kJ/mol (1.4%) on average, and by at most 4. The forces leave out the grid's response. Adding it, on a finer grid, moved 34 structures' free energies by 0.3 kJ/mol on average (0.4% of a typical barrier), and by at most 3.", "separate_reactants": {"about": "The zero of every level is the cluster alone at 1 mol/L, and the etchant together with its waters at 1 mol/L, each in the continuum.", "cluster": {"centre": "Si5", "centre's_charge": 1.82, "centre's_neighbours": [{"atoms": "Si5–O8", "group": "O(Si), which leaves", "length_ang": 1.633, "bond_order": 0.73, "charge": -1.01, "hydrogen_bonds_accepted": 0}, {"atoms": "Si5–C2", "group": "C(C)(C)(C)", "length_ang": 1.872, "bond_order": 0.73, "charge": -0.37, "angle_from_the_leaving_atom": 112}, {"atoms": "Si5–O6", "group": "OH", "length_ang": 1.651, "bond_order": 0.75, "charge": -0.91, "hydrogen_bonds_accepted": 0, "angle_from_the_leaving_atom": 103}, {"atoms": "Si5–O7", "group": "OH", "length_ang": 1.649, "bond_order": 0.76, "charge": -0.91, "hydrogen_bonds_accepted": 0, "angle_from_the_leaving_atom": 111}], "highest_filled_eV": -9.953, "lowest_empty_eV": 0.786}, "etchant_with_its_waters": {"molecules": "H₃PO₄ + 4 H₂O", "highest_filled_eV": -11.133}}, "mechanism": "associative: the centre takes a new group, and the bond breaks afterwards", "lowest_path_found": [{"point": "the reactants' complex", "molecules": "Si₂C₄H₁₄O₃ + H₃PO₄ + 4 H₂O", "free_energy_at_25_C_kJ_per_mol": {"ωB97M-V": 10.8, "PBE0-D3(BJ)": 4.5, "r²SCAN-D4": 3.6, "LC-ωPBE-D3(BJ)": 8.6, "ωB97M-V in C-PCM": 8.7}, "energy_without_thermal_terms_by_ωB97M-V_kJ_per_mol": -45.4, "centre": "Si5", "centre's_charge": 1.8, "centre's_neighbours": [{"atoms": "Si5–O8", "group": "O(Si), which leaves", "length_ang": 1.635, "bond_order": 0.74, "charge": -1.0, "hydrogen_bonds_accepted": 0}, {"atoms": "Si5–C2", "group": "C(C)(C)(C)", "length_ang": 1.872, "bond_order": 0.74, "charge": -0.36, "angle_from_the_leaving_atom": 112}, {"atoms": "Si5–O6", "group": "OH", "length_ang": 1.646, "bond_order": 0.76, "charge": -0.91, "hydrogen_bonds_accepted": 1, "angle_from_the_leaving_atom": 110}, {"atoms": "Si5–O7", "group": "OH", "length_ang": 1.653, "bond_order": 0.73, "charge": -0.88, "hydrogen_bonds_accepted": 1, "angle_from_the_leaving_atom": 103}], "imaginary_modes_counted_as_real_per_cm": ["41i"]}, {"point": "saddle 1", "what": "Between the two ends of its descents, Si5–O17 forms, H42 moves from O10 to O18 and H43 moves from O18 to O8.", "unstable_mode_per_cm": "489i", "that_mode_mostly_changes": ["O18–H43", "O8–H43"], "free_energy_at_25_C_kJ_per_mol": {"ωB97M-V": 105.8, "PBE0-D3(BJ)": 108.7, "r²SCAN-D4": 100.0, "LC-ωPBE-D3(BJ)": 108.0, "ωB97M-V in C-PCM": 114.2}, "energy_without_thermal_terms_by_ωB97M-V_kJ_per_mol": 35.9, "note": "By ωB97M-V, with the thermal terms, it lies under a neighbouring minimum, and so is no barrier from that side.", "centre": "Si5", "centre's_charge": 1.75, "centre's_neighbours": [{"atoms": "Si5–O8", "group": "OH(Si), which leaves", "length_ang": 1.825, "bond_order": 0.46, "charge": -0.89, "hydrogen_bonds_accepted": 0}, {"atoms": "Si5–C2", "group": "C(C)(C)(C)", "length_ang": 1.913, "bond_order": 0.73, "charge": -0.35, "angle_from_the_leaving_atom": 97}, {"atoms": "Si5–O6", "group": "OH", "length_ang": 1.661, "bond_order": 0.74, "charge": -0.89, "hydrogen_bonds_accepted": 0, "angle_from_the_leaving_atom": 89}, {"atoms": "Si5–O7", "group": "OH", "length_ang": 1.642, "bond_order": 0.78, "charge": -0.92, "hydrogen_bonds_accepted": 0, "angle_from_the_leaving_atom": 88}, {"atoms": "Si5–O17", "group": "OH₂", "length_ang": 2.079, "bond_order": 0.32, "charge": -0.71, "hydrogen_bonds_accepted": 0, "angle_from_the_leaving_atom": 168}], "other_changing_bonds": [{"atoms": "O8–H43", "length_ang": 1.171, "bond_order": 0.45}, {"atoms": "O18–H43", "length_ang": 1.252, "bond_order": 0.38}]}, {"point": "intermediate 1", "what": "an adduct", "molecules": "Si₂C₄H₁₇O₄⁺ + H₂PO₄⁻ + 3 H₂O", "free_energy_at_25_C_kJ_per_mol": {"ωB97M-V": 115.0, "PBE0-D3(BJ)": 118.4, "r²SCAN-D4": 115.6, "LC-ωPBE-D3(BJ)": 116.4, "ωB97M-V in C-PCM": 128.8}, "energy_without_thermal_terms_by_ωB97M-V_kJ_per_mol": 36.2, "centre": "Si5", "centre's_charge": 1.74, "centre's_neighbours": [{"atoms": "Si5–O8", "group": "OH(Si), which leaves", "length_ang": 1.915, "bond_order": 0.38, "charge": -0.83, "hydrogen_bonds_accepted": 0}, {"atoms": "Si5–C2", "group": "C(C)(C)(C)", "length_ang": 1.902, "bond_order": 0.74, "charge": -0.35, "angle_from_the_leaving_atom": 97}, {"atoms": "Si5–O6", "group": "OH", "length_ang": 1.672, "bond_order": 0.7, "charge": -0.87, "hydrogen_bonds_accepted": 1, "angle_from_the_leaving_atom": 83}, {"atoms": "Si5–O7", "group": "OH", "length_ang": 1.662, "bond_order": 0.75, "charge": -0.9, "hydrogen_bonds_accepted": 0, "angle_from_the_leaving_atom": 85}, {"atoms": "Si5–O18", "group": "OH₂", "length_ang": 1.895, "bond_order": 0.43, "charge": -0.71, "hydrogen_bonds_accepted": 0, "angle_from_the_leaving_atom": 168}]}, {"point": "saddle 2", "what": "Between the two ends of its descents, Si5–O8 breaks and H42 moves from O18 to O11.", "unstable_mode_per_cm": "586i", "that_mode_mostly_changes": ["O18–H42", "O11–H42"], "free_energy_at_25_C_kJ_per_mol": {"ωB97M-V": 108.5, "PBE0-D3(BJ)": 110.8, "r²SCAN-D4": 106.0, "LC-ωPBE-D3(BJ)": 109.8, "ωB97M-V in C-PCM": 115.6}, "energy_without_thermal_terms_by_ωB97M-V_kJ_per_mol": 40.3, "note": "By ωB97M-V, with the thermal terms, it lies under a neighbouring minimum, and so is no barrier from that side.", "centre": "Si5", "centre's_charge": 1.74, "centre's_neighbours": [{"atoms": "Si5–O8", "group": "OH(Si), which leaves", "length_ang": 2.031, "bond_order": 0.31, "charge": -0.83, "hydrogen_bonds_accepted": 0}, {"atoms": "Si5–C2", "group": "C(C)(C)(C)", "length_ang": 1.905, "bond_order": 0.74, "charge": -0.35, "angle_from_the_leaving_atom": 94}, {"atoms": "Si5–O6", "group": "OH", "length_ang": 1.682, "bond_order": 0.69, "charge": -0.86, "hydrogen_bonds_accepted": 1, "angle_from_the_leaving_atom": 79}, {"atoms": "Si5–O7", "group": "OH", "length_ang": 1.669, "bond_order": 0.74, "charge": -0.9, "hydrogen_bonds_accepted": 0, "angle_from_the_leaving_atom": 82}, {"atoms": "Si5–O18", "group": "OH", "length_ang": 1.789, "bond_order": 0.54, "charge": -0.8, "hydrogen_bonds_accepted": 1, "angle_from_the_leaving_atom": 168}], "other_changing_bonds": [{"atoms": "O11–H42", "length_ang": 1.165, "bond_order": 0.46}, {"atoms": "O18–H42", "length_ang": 1.254, "bond_order": 0.37}], "other_imaginary_modes_counted_as_real_per_cm": ["104i"]}, {"point": "the products' complex", "molecules": "SiC₄H₁₂O₃ + H₃PO₄ + SiH₄O + 3 H₂O", "free_energy_at_25_C_kJ_per_mol": {"ωB97M-V": 35.7, "PBE0-D3(BJ)": 27.5, "r²SCAN-D4": 26.2, "LC-ωPBE-D3(BJ)": 35.4, "ωB97M-V in C-PCM": 37.4}, "energy_without_thermal_terms_by_ωB97M-V_kJ_per_mol": -31.5, "centre": "Si5", "centre's_charge": 1.8, "centre's_neighbours": [{"atoms": "Si5–O8", "group": "OH(Si), which leaves", "length_ang": 3.733, "bond_order": 0, "charge": -0.87, "hydrogen_bonds_accepted": 2}, {"atoms": "Si5–C2", "group": "C(C)(C)(C)", "length_ang": 1.874, "bond_order": 0.74, "charge": -0.36}, {"atoms": "Si5–O6", "group": "OH", "length_ang": 1.649, "bond_order": 0.75, "charge": -0.9, "hydrogen_bonds_accepted": 1}, {"atoms": "Si5–O7", "group": "OH", "length_ang": 1.664, "bond_order": 0.72, "charge": -0.87, "hydrogen_bonds_accepted": 1}, {"atoms": "Si5–O10", "group": "OH", "length_ang": 1.647, "bond_order": 0.77, "charge": -0.9, "hydrogen_bonds_accepted": 0}]}], "barrier": {"at_25_C_kJ_per_mol": {"ωB97M-V": 115.0, "PBE0-D3(BJ)": 118.4, "r²SCAN-D4": 115.6, "LC-ωPBE-D3(BJ)": 116.4, "ωB97M-V in C-PCM": 128.8}, "range_over_the_methods_kJ_per_mol": 13.8, "that_range_as_percent_of_ωB97M-V's_barrier": 12, "by_ωB97M-V_it_runs": "from the separate reactants to intermediate 1", "its_parts_by_ωB97M-V_kJ_per_mol": {"energy_in_a_vacuum": 78.0, "the_continuum": -41.8, "zero_point_energy": 17.8, "thermal_enthalpy": -2.6, "minus_T_times_entropy": 63.5}, "the_same_rise_by_the_structures'_B3LYP-D4_kJ_per_mol": 117.4}, "rates": [{"celsius": 25, "barrier_by_ωB97M-V_kJ_per_mol": 115.0, "log10_of_the_rate_per_second_with_1_mol_per_L_of_etchant": {"ωB97M-V": -7.4, "PBE0-D3(BJ)": -7.9, "r²SCAN-D4": -7.5, "LC-ωPBE-D3(BJ)": -7.6, "ωB97M-V in C-PCM": -9.8}, "log10_of_the_dilute_rate_constant_from_the_separate_reactants_by_ωB97M-V_L_per_mol_s": -7.4}, {"celsius": 80, "barrier_by_ωB97M-V_kJ_per_mol": 127.0, "log10_of_the_rate_per_second_with_1_mol_per_L_of_etchant": {"ωB97M-V": -5.9, "PBE0-D3(BJ)": -6.4, "r²SCAN-D4": -6.0, "LC-ωPBE-D3(BJ)": -6.1, "ωB97M-V in C-PCM": -8.0}}, {"celsius": 160, "barrier_by_ωB97M-V_kJ_per_mol": 144.4, "log10_of_the_rate_per_second_with_1_mol_per_L_of_etchant": {"ωB97M-V": -4.5, "PBE0-D3(BJ)": -4.9, "r²SCAN-D4": -4.5, "LC-ωPBE-D3(BJ)": -4.6, "ωB97M-V in C-PCM": -6.1}}], "net_reaction": {"about": "That bond's reaction with the neutral reagent, between separate molecules in the continuum with no explicit water, each at 1 mol/L but for water, which is pure. Against eight measured equilibria, ωB97M-V's net reactions are 28 kJ/mol (109%) too favourable for the four in which HF replaces a borate's OH, and 6 (47%) off on average for the rest.", "smiles": "CC(C)(C)[Si](O)(O)O[SiH3] + O >> CC(C)(C)[Si](O)(O)O + O[SiH3]", "free_energy_at_25_C_kJ_per_mol": {"ωB97M-V": 6.2, "PBE0-D3(BJ)": 6.8, "r²SCAN-D4": 5.0, "LC-ωPBE-D3(BJ)": 8.9, "CCSD(T)": 7.7, "ωB97M-V in C-PCM": 6.8}, "energy_without_thermal_terms_by_ωB97M-V_kJ_per_mol": 21.6}, "other_saddles_or_held_points": {"about": "These are the structures' own B3LYP-D4 energies, with no thermal terms, above the reactants' complex. None is on the paths above.", "list": [{"between": ["the reactants' complex", "an adduct"], "is_a_saddle": true, "energy_kJ_per_mol": 62.9, "changing_bonds_ang": ["Si–O 2.20"]}, {"between": ["the reactants' complex", "an adduct"], "is_a_saddle": true, "energy_kJ_per_mol": 88.4, "changing_bonds_ang": ["Si–O 2.37", "O–H 1.10", "O–H 1.36"]}, {"between": ["an adduct", "a side reaction's product"], "is_a_saddle": true, "energy_kJ_per_mol": 88.6, "changing_bonds_ang": ["Si–O 2.15", "O–H 1.19", "O–H 1.23"]}, {"between": ["the reactants' complex", "an adduct"], "is_a_saddle": true, "energy_kJ_per_mol": 96.4, "changing_bonds_ang": ["O–H 1.11", "O–H 1.34"]}, {"between": ["the products' complex", "an adduct"], "is_a_saddle": true, "energy_kJ_per_mol": 104.9, "changing_bonds_ang": ["Si–O 2.27"]}, {"between": ["an adduct", "a side reaction's product"], "is_a_saddle": true, "energy_kJ_per_mol": 109.8, "changing_bonds_ang": ["Si–O 2.39", "O–H 1.45", "O–H 1.44", "O–H 1.06", "O–H 1.05"]}, {"between": ["intermediate 1", "an adduct"], "is_a_saddle": true, "energy_kJ_per_mol": 114.4, "changing_bonds_ang": ["O–H 1.19", "O–H 1.22"]}, {"between": ["the reactants' complex", "the products' complex"], "is_a_saddle": true, "energy_kJ_per_mol": 114.7, "changing_bonds_ang": ["Si–O 1.98", "Si–O 1.92", "O–H 1.13", "O–H 1.32", "O–H 1.52", "O–H 1.03"]}, {"between": ["the products' complex", "an adduct"], "is_a_saddle": true, "energy_kJ_per_mol": 121.7, "changing_bonds_ang": ["Si–O 2.03", "O–H 1.16", "O–H 1.28", "O–H 1.55", "O–H 1.03"]}, {"between": ["the products' complex", "an adduct"], "is_a_saddle": true, "energy_kJ_per_mol": 138.9, "changing_bonds_ang": ["Si–O 1.89", "O–H 1.45", "O–H 1.11", "O–H 1.03", "O–H 1.33", "O–H 1.54", "O–H 1.06"]}]}, "starts_in_the_search": 8607, "doubts": ["Some of these results are doubtful; see the notes after them."], "series": ["Si(OH)₂R–OSiH₃, in which what changes is the group R on the centre", "Si(C(CH₃)₃)(OH)₂–OSiH₃ with each etchant"], "structures_ang": {"the separate cluster": ["C -1.239 -0.983 0.776", "C 0.163 -0.342 0.846", "C 0.080 0.992 1.616", "C 1.131 -1.299 1.576", "Si 0.799 -0.011 -0.883", "O 2.287 0.704 -0.912", "O 0.829 -1.455 -1.679", "O -0.128 1.066 -1.688", "Si -1.577 1.550 -2.287", "H -1.968 -0.327 0.274", "H -1.616 -1.169 1.797", "H -1.225 -1.946 0.243", "H 1.065 1.478 1.702", "H -0.608 1.703 1.130", "H -0.294 0.812 2.639", "H 2.148 -0.879 1.646", "H 0.775 -1.478 2.606", "H 1.200 -2.275 1.072", "H 3.021 0.239 -0.483", "H 1.187 -1.486 -2.579", "H -2.329 0.385 -2.813", "H -1.330 2.518 -3.381", "H -2.370 2.203 -1.218"], "the reactants' complex": ["C -1.666 -3.340 -0.033", "C -2.116 -1.923 0.380", "C -2.868 -1.993 1.725", "C -3.049 -1.340 -0.703", "Si -0.612 -0.823 0.563", "O 0.176 -0.759 -0.880", "O -1.007 0.696 1.083", "O 0.402 -1.362 1.726", "Si 1.883 -1.931 2.150", "O -2.416 2.353 -0.567", "O 4.152 2.308 -0.977", "P 2.784 1.769 -0.425", "O 2.930 2.127 1.089", "O 1.644 2.680 -1.002", "O 2.562 0.321 -0.718", "O 4.679 1.752 -3.471", "O -0.331 1.624 -2.257", "O 0.830 2.030 2.547", "H -1.144 -3.338 -1.002", "H -0.992 -3.789 0.715", "H -2.546 -4.001 -0.127", "H -3.753 -2.646 1.627", "H -2.235 -2.407 2.526", "H -3.220 -1.000 2.049", "H -3.936 -1.986 -0.822", "H -2.550 -1.274 -1.683", "H -3.407 -0.332 -0.436", "H 1.104 -0.383 -0.848", "H -1.550 1.289 0.508", "H 2.526 -2.607 0.997", "H 2.740 -0.815 2.612", "H 1.705 -2.903 3.255", "H -2.506 3.279 -0.290", "H 4.142 2.284 -4.081", "H 4.340 2.085 -1.947", "H 2.076 2.088 1.659", "H 0.872 2.235 -1.516", "H 4.452 0.831 -3.681", "H -1.121 1.962 -1.777", "H -0.264 0.690 -1.957", "H -3.318 2.055 -0.769", "H 0.495 2.922 2.727", "H 0.114 1.575 2.032"], "saddle 1": ["C -2.564 -1.048 0.461", "C -1.032 -1.191 0.568", "C -0.485 -0.025 1.417", "C -0.752 -2.520 1.306", "Si -0.139 -1.180 -1.124", "O -0.507 -2.411 -2.176", "O 0.843 0.055 -1.578", "O 1.349 -2.102 -0.609", "Si 1.848 -3.647 -1.029", "O 2.430 1.904 0.473", "O 0.559 2.701 -1.409", "P -0.799 3.271 -1.089", "O -1.144 4.510 -2.052", "O -0.782 3.979 0.339", "O -1.962 2.328 -1.220", "O 0.662 2.974 2.378", "O -1.636 -0.099 -2.077", "O 2.968 -0.664 0.478", "H -3.007 -1.797 -0.217", "H -2.870 -0.049 0.120", "H -3.013 -1.203 1.457", "H 0.596 -0.115 1.592", "H -0.982 -0.013 2.403", "H -0.669 0.948 0.939", "H -1.070 -3.394 0.716", "H 0.310 -2.644 1.557", "H -1.321 -2.536 2.252", "H -1.240 -2.294 -2.796", "H 0.578 1.005 -1.600", "H 2.196 -3.717 -2.465", "H 3.060 -3.891 -0.213", "H 0.805 -4.637 -0.695", "H 3.057 -0.917 1.411", "H 1.815 2.181 -0.247", "H 1.952 2.192 1.279", "H -0.461 5.201 -2.071", "H -0.249 3.542 1.060", "H 0.942 3.680 2.982", "H 0.174 2.343 2.932", "H -2.522 -0.493 -2.099", "H -1.769 0.854 -1.751", "H 2.709 0.320 0.470", "H 2.121 -1.404 -0.072"], "intermediate 1": ["C -1.474 -1.423 2.145", "C -0.602 -1.685 0.896", "C 0.851 -1.963 1.339", "C -1.162 -2.947 0.206", "Si -0.589 -0.175 -0.261", "O 0.881 0.433 -0.772", "O -2.022 0.415 -0.864", "O -0.478 -1.146 -1.908", "Si 0.928 -1.353 -2.834", "O -2.607 -2.126 -2.948", "O 1.145 1.388 2.878", "P 2.316 2.204 2.393", "O 1.842 3.662 1.942", "O 2.729 1.474 0.995", "O 3.502 2.367 3.277", "O 0.610 2.840 -2.164", "O -0.267 3.589 0.267", "O -0.679 1.112 1.127", "H -1.057 -0.644 2.797", "H -1.541 -2.350 2.740", "H -2.500 -1.127 1.874", "H 1.298 -1.100 1.855", "H 0.872 -2.817 2.038", "H 1.497 -2.217 0.484", "H -1.202 -3.771 0.938", "H -2.185 -2.790 -0.170", "H -0.536 -3.280 -0.633", "H 1.495 0.821 -0.109", "H -2.537 0.968 -0.259", "H 2.010 -1.891 -1.992", "H 1.313 -0.099 -3.509", "H 0.530 -2.357 -3.848", "H -3.229 -1.424 -3.199", "H -3.090 -2.668 -2.303", "H -1.347 -1.530 -2.290", "H 1.050 3.675 1.335", "H 3.492 1.874 0.545", "H 0.788 1.936 -1.819", "H 1.475 3.188 -2.428", "H -0.933 4.294 0.265", "H 0.036 3.467 -0.673", "H 0.038 1.126 1.865", "H -0.661 2.053 0.783"], "saddle 2": ["C -1.389 -1.423 2.214", "C -0.603 -1.683 0.909", "C 0.860 -2.028 1.265", "C -1.252 -2.904 0.225", "Si -0.596 -0.121 -0.181", "O 0.874 0.434 -0.782", "O -2.023 0.399 -0.871", "O -0.460 -1.171 -1.913", "Si 0.946 -1.339 -2.823", "O -2.602 -2.242 -2.955", "O 1.061 1.358 2.815", "P 2.259 2.224 2.399", "O 1.766 3.665 1.973", "O 2.732 1.514 1.026", "O 3.350 2.344 3.392", "O 0.579 2.819 -2.183", "O -0.233 3.647 0.250", "O -0.655 1.090 1.134", "H -0.914 -0.664 2.849", "H -1.445 -2.357 2.798", "H -2.423 -1.097 2.012", "H 1.367 -1.196 1.777", "H 0.886 -2.901 1.941", "H 1.449 -2.282 0.370", "H -1.306 -3.738 0.946", "H -2.280 -2.690 -0.108", "H -0.677 -3.254 -0.643", "H 1.495 0.832 -0.137", "H -2.540 0.993 -0.307", "H 2.049 -1.853 -1.990", "H 1.316 -0.083 -3.506", "H 0.598 -2.353 -3.850", "H -3.126 -1.589 -3.446", "H -3.195 -2.560 -2.255", "H -1.307 -1.573 -2.287", "H 1.005 3.692 1.312", "H 3.479 1.947 0.578", "H 0.751 1.916 -1.830", "H 1.442 3.145 -2.480", "H -0.851 4.394 0.234", "H 0.059 3.489 -0.688", "H 0.227 1.180 2.022", "H -0.676 2.019 0.797"], "the products' complex": ["C 1.175 0.149 -3.503", "C 0.932 -0.794 -2.305", "C 2.123 -0.698 -1.328", "C 0.797 -2.247 -2.812", "Si -0.650 -0.286 -1.439", "O -0.696 1.289 -0.954", "O -0.821 -1.247 -0.092", "O -2.909 -0.352 1.532", "Si -4.184 -1.323 2.005", "O -1.983 -0.385 -2.402", "O 1.326 0.838 3.743", "P 0.415 0.577 2.516", "O 0.799 -0.868 2.004", "O -1.011 0.492 3.170", "O 0.510 1.596 1.425", "O 3.004 2.581 0.802", "O -3.180 1.856 0.164", "O 3.682 1.642 3.244", "H 1.298 1.195 -3.182", "H 2.097 -0.150 -4.031", "H 0.348 0.111 -4.231", "H 2.017 -1.395 -0.484", "H 3.058 -0.949 -1.857", "H 2.234 0.318 -0.918", "H 1.723 -2.548 -3.332", "H 0.633 -2.955 -1.984", "H -0.035 -2.358 -3.527", "H -0.218 1.479 -0.103", "H -1.620 -1.067 0.458", "H -3.579 -2.464 2.725", "H -4.928 -1.795 0.813", "H -5.100 -0.573 2.897", "H -2.113 -1.186 -2.931", "H -3.896 1.852 -0.489", "H 4.306 0.902 3.183", "H 0.301 -1.129 1.177", "H -1.743 0.166 2.562", "H -3.107 0.495 1.013", "H 2.089 2.228 0.916", "H -2.348 1.782 -0.359", "H 3.371 2.091 0.050", "H 3.584 1.988 2.315", "H 2.299 1.145 3.549"]}, "notes_on_the_results": {"doubts": ["For saddle 2: a further imaginary mode of 104i cm⁻¹ remained, though it was pushed along that mode and relaxed again."]}, "run_times": ["search by a learned potential (OrbMol-v2) plus a model of solvation (43 atoms): 1,040 s on 32 vCPUs (AMD EPYC).", "convergence of saddles, with the descents to their ends, by B3LYP-D4 in C-PCM water, in PySCF, 18 runs (43 atoms): 228 to 3,069 s each on 16 vCPUs (AMD EPYC, Intel Xeon).", "relaxation of the lowest candidates by B3LYP-D4 in C-PCM water, in PySCF, 3 runs (43 atoms): 1,194 to 1,602 s each on 16 vCPUs (AMD EPYC, Intel Xeon).", "vibrations by B3LYP-D4 in C-PCM water, in PySCF, 10 runs (43 atoms): 1,257 to 1,747 s each on 32 vCPUs (AMD EPYC, Intel Xeon).", "def2-TZVPD single points in PySCF, in four functionals in SMD water, and in ωB97M-V also in C-PCM and a vacuum, 9 runs (43 atoms): 978 to 1,441 s each on 16 vCPUs (AMD EPYC, Intel Xeon).", "search by a learned potential (OrbMol-v2) plus a model of solvation, 3 runs (20 to 23 atoms): 35 to 636 s each on 16 vCPUs (AMD EPYC, Intel Xeon).", "relaxation of the lowest candidates by B3LYP-D4 in C-PCM water, in PySCF, 2 runs (20 to 23 atoms): 182 to 239 s each on 8 vCPUs (AMD EPYC).", "vibrations by B3LYP-D4 in C-PCM water, in PySCF, 3 runs (20 to 23 atoms): 200 to 522 s each on 16 vCPUs (AMD EPYC).", "search by a learned potential (OrbMol-v2) plus a model of solvation, 2 runs (3 to 6 atoms): 10 to 18 s each on 4 vCPUs (AMD EPYC).", "relaxation of the lowest candidates by B3LYP-D4 in C-PCM water, in PySCF, 3 runs (3 to 20 atoms): 17 to 173 s each on 4 vCPUs (AMD EPYC).", "vibrations by B3LYP-D4 in C-PCM water, in PySCF, 2 runs (3 to 6 atoms): 7 to 21 s each on 4 vCPUs (AMD EPYC).", "def2-TZVPD single points in PySCF, in four functionals in SMD water, and in ωB97M-V also in C-PCM and a vacuum, 5 runs (3 to 23 atoms): 18 to 569 s each on 4 vCPUs (AMD EPYC, Intel Xeon)."]}